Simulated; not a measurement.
{"formula": "Na2MgS2", "space_group": "Ibam", "property": "effective masses", "method": {"name": "r²SCAN without spin–orbit coupling or phonons, as the bare bands' conductivity masses, averaged over each edge's carriers at 300 K", "program": "The DFT code and BoltzTraP2 26.3.1", "known_error": "In our tests against HSE06 with spin–orbit coupling, r²SCAN's mean masses were 8% off for the electrons of 12 semiconductors and 13% off for the holes of nine, which were mostly too light."}, "notes": ["A carrier's mass is the harmonic mean over directions.", "The distance to the next band is the least at one k-point, among the states within 0.1 eV of the edge.", "The remaining notes are on the crystal's structure and ground state.", "The gap in r²SCAN is typically 20 to 30% too narrow, by our tests."], "values": {"electron_mass_mₑ": 0.31, "electron_masses_by_direction_mₑ": {"along c": 0.29, "along a": 0.3, "along b": 0.34}, "electron_density_of_states_mass_mₑ": 0.3, "effective_density_of_conduction_states_at_300_K_per_cm3": 4.2e+18, "conduction_bottom_at": "Γ", "distance_to_the_next_conduction_band_eV": 1.29, "hole_mass_mₑ": 2.2, "hole_masses_by_direction_mₑ": {"along c": 1.1, "along b": 3.9, "along a": 4.1}, "hole_density_of_states_mass_mₑ": 5.6, "effective_density_of_valence_states_at_300_K_per_cm3": 3.3e+20, "valence_top_at": "Γ", "distance_to_the_next_valence_band_eV": 0.03}, "structure": {"cell": {"a": 6.729, "b": 10.85, "c": 6.135}, "sites": [["Na", "8j", 0.131, 0.3558, 0], ["Mg", "4a", 0, 0, 0.25], ["S", "8j", 0.2208, 0.1089, 0]], "relaxed_in": "r²SCAN", "starting_structure": "a calculated one, made by putting other elements into a structure from the Materials Project or the Crystallography Open Database and relaxing it with the learned potential PET-OMat"}, "ground_state": {"method": "r²SCAN", "program": "dft", "energy_above_hull_meV_per_atom": 27, "magnetic_order": "none"}, "run_times": {"this_property": ["r²SCAN single point with band energies, 2 runs (10 atoms, 48 k-points): 7 s (bands at 48 k-points) and 13 s (bands at 57 k-points) on 4 vCPUs (Intel Xeon).", "r²SCAN single point with band energies, 4 runs (10 atoms, 48 k-points): from 9 s (bands at 320 k-points) to 11 s (bands at 255 k-points) on 16 vCPUs (Intel Xeon), summing to 40 s.", "BoltzTraP2, band interpolation and Boltzmann transport (10 atoms, 5 bands, 607 irreducible k-points): 18 s on 4 vCPUs (AMD EPYC).", "Together these used 13 vCPU-minutes."]}}